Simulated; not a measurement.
{"formula": "Na3Rh3GeO8", "space_group": "R-3m", "property": "relaxed structure and formation energy", "method": {"name": "r²SCAN", "program": "dft", "known_error": "On oxides and halides in our tests, it missed measured formation enthalpies by 0.07 eV per atom and volumes by 1% on average. Its competing phases and elements may have used any of our builds. Put on one zero, their energies agreed within 0.13 meV per atom in nine of ten, but about one magnetic run in fifty ended in another state."}, "notes": ["A learned potential took the relaxation's first steps, and DFT finished it. No distortion of lower symmetry was looked for, except any that an order of spins or orbitals brings, so the crystal may be unstable against one.", "The hull is built from a list of measured and predicted phases of these elements, in the same method. Most of those were relaxed by a learned potential and then loosely by DFT, which in a few left the potential's cell as it was.", "In our tests the cohesive energies of 22 transition metals missed by 0.4 eV per atom on average, and a compound carries its elements' errors in proportion.", "A label such as O1 counts that element's sites, in the structure's order.", "The formation energy is relative to bcc Na, fcc Rh, diamond Ge and O₂ molecules.", "Our list of phases has no other structure of this formula, so none was compared.", "In our tests on compounds of Rh, Ir, Pd, Pt or Au with oxygen or a halogen, the gap in r²SCAN was typically 30 to 50% narrower than HSE06's, which may itself be too wide."], "structure": {"cell": {"a": 6.056, "c": 16.015}, "sites": [["Na", "9d", 0.5, 0, 0.5], ["Rh", "9e", 0.5, 0, 0], ["Ge", "3a", 0, 0, 0], ["O", "6c", 0, 0, 0.2666], ["O", "18h", 0.1559, 0.8441, 0.0633]], "relaxed_in": "r²SCAN", "before_relaxation": {"source": "a calculated one from the Alexandria database", "space_group": "R-3m", "cell": {"a": 6.156, "c": 16.253}, "sites": [["Na", "9d", 0.5, 0, 0.5], ["Rh", "9e", 0.5, 0, 0], ["Ge", "3a", 0, 0, 0], ["O", "6c", 0, 0, 0.2677], ["O", "18h", 0.1568, 0.8432, 0.0631]]}}, "values": {"formation_energy_eV_per_atom": -1.463, "energy_above_hull_meV_per_atom": 1, "cohesive_energy_eV_per_atom": 4.54, "band_gap_eV": 1.68, "gap_is_direct": true, "least_direct_gap_eV": 1.68, "density_g_per_cm3": 5.66, "volume_Å3_per_atom": 11.3, "magnetic_order": "none", "dimensions_of_bonding": 3, "is_polar": false, "nearest_neighbours_Å": {"Ge–O": 1.92, "Rh–O": 2.05, "Na–O": 2.37}, "neighbours": {"Na": "6 O at 2.37 Å [NaO₆ octahedron, angles 73 to 107°]", "Rh": "6 O (2 at 2.05 and 4 at 2.07 Å) [RhO₆ octahedron, angles 78 to 102°]", "Ge": "6 O at 1.92 Å [GeO₆ octahedron, angles 85 to 95°]", "O1": "3 Rh at 2.05 Å and 3 Na at 2.37 Å", "O2": "1 Ge at 1.92 Å, 2 Rh at 2.07 Å and 2 Na at 2.37 Å"}, "shortest_distances_of_other_pairs_Å": {"Na–Na": 3.03, "Rh–Rh": 3.03, "Rh–Ge": 3.03, "Na–Rh": 3.19, "Na–Ge": 3.19}, "lowest_mixture_of_other_formulas": [{"formula": "Na2Rh2GeO6", "space_group": "C2/m", "share_of_atoms": 0.733, "formation_energy_eV_per_atom": -1.505, "structure_is_from": "Alexandria"}, {"formula": "NaRhO2", "space_group": "R-3m", "share_of_atoms": 0.267, "formation_energy_eV_per_atom": -1.351, "structure_is_from": "the Materials Project"}], "energy_above_that_mixture_meV_per_atom": 1}, "notes_on_the_results": {"notes": ["Through its 6 O, Na shares edges with 4 Na, 4 Rh and 2 Ge, and corners with 6 Rh. Through its 6 O, Rh shares edges with 4 Na, 4 Rh and 2 Ge, and corners with 6 Na. Through its 6 O, Ge shares edges with 6 Na and 6 Rh.", "The relaxed crystal is itself among the listed phases, one from Alexandria.", "No moments survive from a start with parallel spins.", "The band gap is direct, at the zone-boundary point k = (0, 0.5, 1). Here k is in the reciprocal axes of the conventional cell."]}, "run_times": {"relaxation_and_ground_state": ["The learned potential PET-MAD, first guess at the structure, which DFT may not use (15 atoms): 11 s on 4 vCPUs (Intel Xeon).", "r²SCAN single point, 2 runs (15 atoms): 12 s (4×4×4 k-mesh, spin-polarised) and 15 s (6×6×6 k-mesh) on 4 vCPUs (Intel Xeon).", "r²SCAN relaxation (15 atoms, 4×4×4 k-mesh, 5 steps): 14 s on 4 vCPUs (Intel Xeon).", "r²SCAN single point with band energies, 3 runs (15 atoms, 4×4×4 k-mesh): from 15 s (bands at 22 k-points) to 19 s (bands at 60 k-points) on 4 vCPUs (Intel Xeon), summing to 51 s.", "Together these used 6.9 vCPU-minutes."]}}